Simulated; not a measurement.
{"formula": "CaZr2IrO8", "space_group": "Cmmm", "property": "electric field gradients and quadrupole couplings", "method": {"name": "r²SCAN", "program": "dft", "known_error": "These runs use the DFT code's usual PAW data, as the ground state did."}, "notes": ["The gradients are for atoms at rest. Vzz is the tensor's principal value of largest size. A coupling is the size of eQVzz/h, for the isotope's tabulated quadrupole moment Q (Stone, IAEA, INDC(NDS)-0833, 2021). A site's number counts its element's sites in the structure's order.", "Spin–orbit coupling is left out, which can move the gradients at and beside Ir. In our tests it moved some heavy elements' by next to nothing, and Bi's in Bi₂Se₃ by over half.", "The gradients are those of the magnetic state, whose order, uneven filling of the orbitals or slight distortion can give a site a gradient or an asymmetry that the structure's symmetry forbids. Where it makes a site's atoms differ, the largest is given. An NQR line leaves out the hyperfine field of that order, which would split it.", "The gradient at Ir depends on how its open d shell is filled, which spin–orbit coupling, left out here, can change. In our tests on four salts of Fe with nearly degenerate d orbitals, the splittings were mostly 1.6 to 3 times too large.", "The remaining notes are on the crystal's structure and ground state.", "The magnetic orders were compared without spin–orbit coupling, which is strong on Ir, and can change which is lowest.", "r²SCAN can choose the wrong magnetic order, or give one to a crystal that really has none."], "caution": "Some of these results are doubtful; see the notes after them.", "structure": {"cell": {"a": 6.794, "b": 6.878, "c": 6.548}, "sites": [["Ca", "2a", 0, 0, 0], ["Zr", "4l", 0, 0.5, 0.2457], ["Ir", "2d", 0, 0, 0.5], ["O", "4i", 0, 0.3191, 0], ["O", "4j", 0, 0.2862, 0.5], ["O", "8o", 0.1967, 0, 0.2919]], "relaxed_in": "r²SCAN", "starting_structure": "a calculated one from the Alexandria database"}, "values": {"sites": {"Ca": {"Vzz_1e21_V_per_m2": 4.98, "asymmetry": 0.99, "isotope": "43Ca", "quadrupole_coupling_size_MHz": 4.91, "highest_NQR_line_MHz": 0.942}, "Zr": {"Vzz_1e21_V_per_m2": 6.22, "asymmetry": 0.47, "isotope": "91Zr", "quadrupole_coupling_size_MHz": 26.5, "highest_NQR_line_MHz": 7.63}, "Ir": {"Vzz_1e21_V_per_m2": 15.3, "asymmetry": 0.4, "Vzz_axis": "along b (towards a neighbouring O)", "isotope": "191Ir", "quadrupole_coupling_size_MHz": 302, "highest_NQR_line_MHz": 155}, "O1": {"Vzz_1e21_V_per_m2": -1.6, "asymmetry": 0.82, "isotope": "17O", "quadrupole_coupling_size_MHz": 0.989, "highest_NQR_line_MHz": 0.269}, "O2": {"Vzz_1e21_V_per_m2": 9.49, "asymmetry": 0.18, "isotope": "17O", "quadrupole_coupling_size_MHz": 5.87, "highest_NQR_line_MHz": 1.75}, "O3": {"Vzz_1e21_V_per_m2": 7.06, "asymmetry": 0.07, "isotope": "17O", "quadrupole_coupling_size_MHz": 4.37, "highest_NQR_line_MHz": 1.31}}}, "ground_state": {"method": "r²SCAN", "program": "dft", "energy_above_hull_meV_per_atom": 94, "magnetic_order": "antiferromagnetic"}, "notes_on_the_results": {"notes": ["By Löwdin's projections in the DFT code, Ir's d orbitals hold 6.51 electrons, and dxy + dx²−y² − (dxz + dyz)/2 − dz² is −0.03, with z along the axis of Vzz. These counts move charge from anions to cations, so they compare only between sites with like neighbours, and to about 0.03 electron. A positive imbalance makes Vzz more positive, but uneven p orbitals, which aren't counted, often outweigh it.", "The gradient at Ir is less sure than the known error says.", "Where the asymmetry is near 1, Vzz's sign and axis say little.", "The remaining notes are on the crystal's structure and ground state.", "Without a U, the gap in r²SCAN of a compound with moments on an open d shell can be several times too narrow."]}, "run_times": {"this_property": ["r²SCAN single point with electric field gradients (24 atoms, 128 k-points, spin-polarised): 2.5 min on 4 vCPUs (Intel Xeon).", "r²SCAN single point (24 atoms, 128 k-points, spin-polarised): 22 s on 16 vCPUs (AMD EPYC).", "Together these used 16 vCPU-minutes."]}}